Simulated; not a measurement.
{"formula": "Sc2Fe", "space_group": "C2/m", "property": "orbital make-up of the electronic states", "method": {"name": "r²SCAN, with Löwdin's projections of the states", "program": "our DFT code", "known_error": "In our tests on 61 crystals, our DFT code and VASP agreed within 0.05 eV on a centre and 1 point on a share nine times in ten, but another choice of orbitals often changes a share by 10 to 60% of itself, and typically moves a centre by 0.1 eV, or by 0.3 for an early metal's d and 0.7 for a metal's p."}, "notes": ["Our DFT code projects the states on free atoms' orbitals, made orthogonal by Löwdin's method, and our own script averages over energy, so counts and shares are approximate.", "A shell's centre is the mean energy of the middle 80% of its filled states, over all its element's atoms, and its marks are the means around their 10% and 90% points. Its count includes its share of the bonds, so a formally empty shell has one too.", "Energies are from the Fermi level, and states are counted down to −12 eV, or −17 for Sc 3d. A shell may have gaps between its marks, so its centre is a mean and needn't be a level. Weight in a distant band can pull a mark far out, and the centre too.", "Densities of states are of both spins, and are converged to about 5%, except beside narrow peaks and in dips. Those at the Fermi level are averaged over about 0.1 eV, so beside a steep edge they take in its tail.", "The rest of the states lies in shells that aren't named, such as most elements' outer s, or in no orbital, as between the atoms. Most metals' empty p shells aren't projected on, so their neighbours' counts and shares take in part of that weight.", "The d shell of Sc is wide enough to take in part of the neighbours' states, so its weight in the filled states and at the Fermi level can be too high.", "The remaining notes are on the crystal's structure and ground state.", "r²SCAN puts the magnetic metals Cr, Fe and Co too low in energy beside many of their compounds, so one that has been made can seem unstable, most of all where that element is among its competing phases.", "r²SCAN can give a metal moments that are too large, or that the real one lacks, and can choose the wrong order."], "caution": "The crystal's structure or ground state is in some doubt; see the notes after the results.", "values": {"filled_shells": {"Sc 3d": {"electrons_per_atom": 1.9, "centre_eV": -1.37, "lower_mark_eV": -3.0, "upper_mark_eV": -0.3}, "Fe 3d": {"electrons_per_atom": 6.9, "centre_eV": -2.3, "lower_mark_eV": -3.6, "upper_mark_eV": -0.8}}, "states_at_the_fermi_level_per_eV_per_atom": 0.75, "mean_states_per_eV_per_atom_in_ranges_from_the_fermi_level": {"−1.5 to 0 eV": 1.04, "−0.3 to 0 eV": 0.74, "0 to 0.3 eV": 0.82, "0 to 1.5 eV": 1.26}, "shares_at_the_fermi_level_percent": {"Sc 3d": 63, "Fe 3d": 20, "the rest": 17}, "states_at_the_fermi_level_per_eV_per_atom_of_its_element": {"Sc 3d": 0.7, "Fe 3d": 0.45}}, "structure": {"cell": {"a": 11.151, "b": 3.476, "c": 7.631, "beta": 125.07}, "sites": [["Sc", "4i", 0.0857, 0, 0.369], ["Sc", "4i", 0.3293, 0, 0.9198], ["Fe", "4i", 0.3893, 0, 0.3347]], "relaxed_in": "r²SCAN", "starting_structure": "a guess, made by putting other elements into a known structure and scaling its cell"}, "ground_state": {"method": "r²SCAN", "program": "our DFT code", "energy_above_hull_meV_per_atom": 117, "magnetic_order": "antiferromagnetic"}, "notes_on_the_results": {"notes": ["Within 1.5 eV of the Fermi level the density of states, per eV and atom and averaged over about 0.1 eV, is highest (1.69) at +0.60 eV. Within 1.5 eV of the Fermi level it is lowest (0.69) at −0.10 eV.", "The remaining notes are on the crystal's structure and ground state.", "Another structure of this formula, one built by analogy in space group C2/m too but with its atoms arranged differently, lies 9 meV per atom below the crystal."]}, "run_times": {"this_property": ["Our DFT code, r²SCAN single point with density of states (12 atoms, 363 k-points, 2,400-point k-mesh for the density of states, spin-polarised): 1.9 min on 16 vCPUs (AMD EPYC)."]}}